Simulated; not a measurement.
{"material": "amorphous Si₆₀Bi₂₅Hf₁₅ oxide", "family": "optical oxide films and glasses", "design": {"base": "Si", "second": "Bi", "second_percent": 25, "third": "Hf", "third_percent": 15, "fourth": null, "fourth_percent": 0}, "nominal_atomic_percent": {"Bi": 8.7, "Hf": 5.22, "O": 65.22, "Si": 20.87}, "method": "One cell of this glass, which learned potentials quenched from the melt and DFT then relaxed. One cell's values scatter about the glass's. Springs kept the hot anions from pairing. So fast a quench leaves more disorder than a real glass has, and the composition may really crystallise or unmix. VASP then calculated the cells in r²SCAN+rVV10 at one k-point, without spin. A cell counts as relaxed if no force is over 0.15 eV/Å. A learned potential proposes how the ions follow a strain or a field, and directions in which it slides are pinned. That can leave one cell's modulus a fifth too high. The moduli are Voigt's averages, an upper bound. Neighbours are counted within 1.32 times the cation's usual distance to its three nearest anions, and their means are over the cations. The mean bond length averages each kind of bond's median. The formation energy is from the elements' crystals and molecules, whose runs had their own cutoff and k-meshes, with no correction. The electrons' responses are plain r²SCAN's. ε∞ and the Born charges are from our DFT code, by perturbation theory on a 3×3×3 mesh, and the ions' part of κ from its r²SCAN+rVV10 forces at one k-point. For the charges and the ions' part, our DFT code first relaxed each cell's atoms and volume again, in r²SCAN+rVV10. ε∞, the other values and any relaxed structure shown are of the cells as VASP had relaxed them. The spectrum is VASP's, of independent electrons on a 2×2×2 mesh, with the empty bands raised by HSE06's shift. Tauc's line is fitted where α is 30,000 to 200,000 per cm, and no gap is given where it ends well below the cells' lowest transitions. The index is at 633 nm, from our DFT code's ε∞, with that spectrum's dispersion.", "check_against_measurements": {"summary": "Against measurements on dense films and bulk glasses of oxides and oxynitrides, this method's mean error, and its root-mean-square error in a change, were: density 1% low and 5% (45 cases); Young's modulus 18% low and 21% (29 cases); index 1% high and 3% (34 cases); dielectric constant κ 3% low and 37% (76 cases); Tauc gap 13% low and 23% (31 cases, and 1 with no value). Over amorphous materials of all sorts, they were 1% high and 2% for 50 bond lengths, and 1% high and 13% for 53 coordination numbers. No formation energy or thermal conductivity was compared. Those cases had ε∞, the Born charges and the forces from VASP, so the index and κ with our DFT code's haven't been compared with measurements.", "properties": {"density": {"bar": "met", "least_change_taken_as_resolved": "12%"}, "Young's modulus": {"bar": "missed, with an error in a change of 21% (23% among films), against a bar of 11% and 64% for predicting no change", "least_change_taken_as_resolved": "26%"}, "refractive index": {"bar": "missed, with an error in a change of 4.1% among films, against a bar of 3.5% and 19% for predicting no change", "least_change_taken_as_resolved": "7%"}, "dielectric constant κ": {"bar": "missed, with an error in a change of 37% (45% among films), against a bar of 15% and 90% for predicting no change", "least_change_taken_as_resolved": "57%"}, "Tauc gap": {"bar": "missed, with an error in a change of 23%, against a bar of 9% and 39% for predicting no change", "least_change_taken_as_resolved": "26%"}, "mean bond length": {"bar": "missed, with an error in a change of 2.7% among films, against a bar of 2% and 22% for predicting no change", "least_change_taken_as_resolved": "4%"}, "mean coordination number": {"bar": "missed, with an error in a change of 13% (15% among films), against a bar of 10% and 69% for predicting no change", "least_change_taken_as_resolved": "17%"}}}, "atoms_in_the_cell": {"Bi": 8, "Hf": 6, "O": 66, "Si": 21}, "density_g_per_cm3": 4.873, "youngs_modulus_gpa": 59.737, "mean_coordination": 4.514, "mean_bond_length_angstrom": 1.886, "formation_energy_ev_per_atom": -2.776, "static_dielectric_constant": 9.088, "refractive_index": 1.762, "tauc_gap_ev": 4.975, "bulk_modulus_gpa": 37.414, "shear_modulus_gpa": 24.207, "electronic_dielectric_constant": 3.022, "hse06_gap_between_levels_at_gamma_ev": 5.178, "failures": [], "structure_from_the_learned_potential": {"cubic_cell_side_angstrom": 11.506, "positions_angstrom": {"Bi": [[2.217, 0.631, 1.077], [0.133, 6.832, 9.108], [11.22, 4.926, 5.711], [2.807, 8.457, 11.417], [4.786, 1.977, 9.729], [5.091, 10.16, 5.935], [9.884, 1.055, 10.636], [1.283, 1.784, 7.607]], "Hf": [[10.188, 1.227, 2.65], [3.222, 6.993, 6.578], [11.168, 8.863, 3.907], [8.326, 10.947, 5.578], [3.154, 5.054, 9.247], [4.392, 3.626, 6.314]], "O": [[3.114, 6.687, 2.303], [2.141, 0.712, 4.233], [2.589, 2.963, 3.059], [4.634, 4.082, 10.542], [10.902, 10.849, 9.865], [5.927, 10.344, 0.272], [9.925, 9.028, 2.335], [10.175, 5.475, 7.603], [8.863, 6.666, 9.489], [1.768, 6.233, 7.886], [4.335, 2.125, 4.923], [8.8, 6.934, 3.231], [1.615, 10.573, 11.346], [1.395, 4.208, 9.75], [4.378, 11.076, 7.776], [1.417, 3.841, 0.897], [9.719, 9.443, 5.566], [3.166, 6.593, 10.371], [5.04, 7.924, 0.948], [7.022, 9.889, 6.584], [0.785, 7.663, 2.827], [11.493, 2.718, 2.926], [4.384, 1.057, 0.546], [8.791, 2.343, 1.726], [7.759, 4.682, 2.604], [2.035, 1.87, 10.721], [7.041, 8.168, 10.734], [10.822, 7.311, 5.266], [8.61, 7.382, 6.916], [1.108, 5.116, 3.204], [8.395, 0.359, 3.625], [5.065, 5.32, 1.292], [1.296, 9.716, 4.711], [3.683, 3.038, 8.218], [7.138, 5.854, 4.955], [8.973, 7.048, 0.575], [5.092, 7.563, 5.809], [3.617, 10.432, 1.665], [3.869, 9.45, 9.896], [6.686, 2.411, 3.251], [2.241, 6.772, 4.877], [9.136, 0.808, 6.615], [10.753, 1.613, 8.564], [10.963, 8.29, 7.742], [7.395, 5.194, 7.964], [5.904, 0.001, 2.554], [1.897, 10.809, 8.735], [6.243, 3.197, 6.718], [9.465, 4.704, 4.631], [6.45, 0.338, 5.082], [1.041, 8.645, 9.959], [6.946, 5.565, 10.959], [10.774, 0.46, 1.022], [11.002, 2.787, 10.991], [8.726, 3.086, 7.73], [7.391, 8.722, 1.782], [11.009, 2.8, 6.391], [11.091, 11.317, 3.922], [0.692, 0.239, 6.362], [6.558, 3.293, 0.717], [2.205, 3.037, 5.765], [4.572, 5.159, 4.997], [4.146, 5.46, 7.521], [3.208, 8.829, 7.354], [6.678, 2.861, 9.289], [5.54, 6.999, 3.311]], "Si": [[1.225, 3.659, 2.486], [6.789, 0.847, 3.585], [8.702, 6.121, 7.937], [5.813, 4.578, 0.074], [6.364, 8.825, 0.538], [5.615, 6.379, 4.818], [7.956, 6.823, 10.819], [1.05, 3.161, 10.943], [8.31, 5.528, 3.878], [4.695, 6.698, 1.997], [8.813, 7.94, 1.96], [7.478, 3.189, 2.059], [9.86, 2.068, 7.296], [1.848, 6.579, 3.325], [2.801, 2.185, 4.478], [7.21, 3.561, 7.941], [0.953, 11.281, 4.859], [4.965, 11.223, 1.267], [0.864, 10.285, 9.929], [3.343, 10.014, 8.482], [10.011, 8.09, 6.468]]}}, "structure_relaxed_by_dft": {"cubic_cell_side_angstrom": 11.436, "positions_angstrom": {"Bi": [[2.122, 0.646, 1.073], [0.121, 6.727, 9.064], [11.236, 4.9, 5.669], [2.712, 8.412, 11.423], [4.768, 1.898, 9.651], [5.032, 10.108, 5.968], [9.771, 1.062, 10.592], [1.331, 1.733, 7.611]], "Hf": [[10.135, 1.203, 2.654], [3.218, 6.962, 6.545], [11.094, 8.828, 3.853], [8.263, 10.871, 5.576], [3.139, 5.01, 9.192], [4.374, 3.61, 6.276]], "O": [[3.1, 6.631, 2.28], [2.16, 0.707, 4.182], [2.596, 2.963, 3.012], [4.605, 4.033, 10.464], [10.707, 10.704, 9.841], [5.879, 10.311, 0.237], [9.882, 9.038, 2.252], [10.135, 5.423, 7.548], [8.824, 6.633, 9.404], [1.76, 6.151, 7.789], [4.357, 2.108, 4.863], [8.796, 6.947, 3.217], [1.517, 10.476, 11.315], [1.347, 4.193, 9.665], [4.278, 11.087, 7.8], [1.362, 3.825, 0.884], [9.652, 9.372, 5.496], [3.094, 6.548, 10.316], [4.985, 7.884, 0.909], [6.978, 9.863, 6.653], [0.783, 7.636, 2.756], [11.431, 2.691, 2.964], [4.306, 1.078, 0.49], [8.759, 2.31, 1.703], [7.763, 4.691, 2.549], [1.882, 1.833, 10.626], [6.994, 8.13, 10.626], [10.801, 7.252, 5.223], [8.558, 7.317, 6.83], [1.076, 5.095, 3.201], [8.348, 0.338, 3.614], [5.054, 5.277, 1.286], [1.333, 9.614, 4.658], [3.64, 3.009, 8.159], [7.128, 5.832, 4.911], [8.928, 7.012, 0.555], [5.087, 7.563, 5.776], [3.569, 10.377, 1.64], [3.815, 9.43, 9.91], [6.7, 2.435, 3.283], [2.234, 6.74, 4.845], [9.129, 0.8, 6.566], [10.726, 1.556, 8.555], [10.896, 8.239, 7.704], [7.347, 5.134, 7.906], [5.856, 0.072, 2.494], [1.807, 10.738, 8.723], [6.208, 3.108, 6.709], [9.457, 4.672, 4.587], [6.39, 0.301, 5.049], [0.99, 8.552, 9.922], [6.912, 5.519, 10.873], [10.785, 0.5, 1.013], [10.815, 2.868, 10.919], [8.714, 3.049, 7.722], [7.333, 8.678, 1.745], [11.015, 2.772, 6.391], [11.061, 11.213, 3.884], [0.749, 0.191, 6.329], [6.524, 3.244, 0.719], [2.237, 3.042, 5.717], [4.561, 5.156, 4.973], [4.162, 5.44, 7.486], [3.202, 8.789, 7.36], [6.677, 2.796, 9.278], [5.528, 6.989, 3.277]], "Si": [[1.208, 3.644, 2.477], [6.743, 0.854, 3.57], [8.653, 6.065, 7.862], [5.785, 4.526, 0.063], [6.306, 8.787, 0.496], [5.612, 6.373, 4.784], [7.912, 6.785, 10.731], [0.951, 3.165, 10.862], [8.314, 5.518, 3.841], [4.678, 6.661, 1.971], [8.773, 7.926, 1.919], [7.461, 3.185, 2.05], [9.854, 2.044, 7.278], [1.831, 6.555, 3.295], [2.819, 2.18, 4.429], [7.188, 3.498, 7.917], [0.998, 11.182, 4.822], [4.902, 11.186, 1.226], [0.756, 10.181, 9.897], [3.277, 9.978, 8.497], [9.97, 8.03, 6.413]]}}, "run_times": ["r²SCAN response to a field in our DFT code, 8 runs (98 to 103 atoms): 34 to 45 s each on one H100.", "r²SCAN+rVV10 relaxation in our DFT code, 4 runs (98 to 103 atoms): 50 to 147 s each on 8 vCPUs (AMD EPYC, Intel Xeon).", "r²SCAN+rVV10 force constants in our DFT code, along moves proposed by the learned potential PET-MAD-S 1.6, 4 runs (98 to 103 atoms): 140 to 229 s each on 8 vCPUs (AMD EPYC)."]}